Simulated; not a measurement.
{"formula": "Cs3MgH5", "space_group": "I4/mcm", "property": "electric field gradients and quadrupole couplings", "method": {"name": "r²SCAN", "program": "dft", "known_error": "In our tests on 74 crystals, 83 quadrupole couplings of various elements lay typically 10% from the measured ones, and within 25% four times in five, though small ones can be far off."}, "notes": ["The gradients are for atoms at rest. Vzz is the tensor's principal value of largest size. A coupling is the size of eQVzz/h, for the isotope's tabulated quadrupole moment Q (Stone, IAEA, INDC(NDS)-0833, 2021). A site's number counts its element's sites in the structure's order.", "Our tests had no ²H.", "The remaining notes are on the crystal's structure and ground state.", "The gap in r²SCAN is typically 20 to 30% too narrow, by our tests."], "structure": {"cell": {"a": 8.327, "c": 12.77}, "sites": [["Cs", "4a", 0, 0, 0.25], ["Cs", "8h", 0.1792, 0.6792, 0], ["Mg", "4b", 0, 0.5, 0.25], ["H", "4c", 0, 0, 0], ["H", "16l", 0.1256, 0.6256, 0.3373]], "relaxed_in": "r²SCAN", "starting_structure": "a measured one, of the deuterated compound, from the Crystallography Open Database"}, "values": {"sites": {"Cs1": {"Vzz_1e21_V_per_m2": -3.8, "asymmetry": 0.0, "isotope": "133Cs", "quadrupole_coupling_size_MHz": 0.316, "highest_NQR_line_MHz": 0.068}, "Cs2": {"Vzz_1e21_V_per_m2": -6.59, "asymmetry": 0.24, "isotope": "133Cs", "quadrupole_coupling_size_MHz": 0.546, "highest_NQR_line_MHz": 0.116}, "Mg": {"Vzz_1e21_V_per_m2": -0.47, "asymmetry": 0.0, "Vzz_axis": "along c", "isotope": "25Mg", "quadrupole_coupling_size_MHz": 2.28, "highest_NQR_line_MHz": 0.683}, "H1": {"Vzz_1e21_V_per_m2": -0.024, "asymmetry": 0.0, "isotope": "2H", "quadrupole_coupling_size_MHz": 0.0017, "highest_NQR_line_MHz": 0.0013}, "H2": {"Vzz_1e21_V_per_m2": 0.46, "asymmetry": 0.02, "isotope": "2H", "quadrupole_coupling_size_MHz": 0.031, "highest_NQR_line_MHz": 0.024}}}, "ground_state": {"method": "r²SCAN", "program": "dft", "energy_above_hull_meV_per_atom": 0, "magnetic_order": "none"}, "run_times": {"this_property": ["r²SCAN single point with electric field gradients (18 atoms, 5×5×5 k-mesh): 10 s on 4 vCPUs (AMD EPYC)."]}}